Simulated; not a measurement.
{"formula": "Li4SnP6O18", "space_group": "P1", "property": "Mössbauer parameters", "of": {"nucleus": "119Sn"}, "method": {"name": "r²SCAN", "program": "dft", "known_error": "In our tests its isomer shifts missed 27 measured ones by 0.12 mm/s on average, and its splittings were typically a quarter off, and too large for tin(II)."}, "notes": ["The parameters are for atoms at rest. Velocities are for the γ ray of 23.87 keV. The splitting has the sign of eQVzz, for the excited level's tabulated quadrupole moment Q of −132 mb (Stone, IAEA, INDC(NDS)-0833, 2021).", "The isomer shift is against CaSnO₃ or SnO₂, from the density at the nucleus by a straight line that is fitted to the measured shifts of 27 sites. How well it ranks similar crystals hasn't been tested.", "Spin–orbit coupling is left out, which can move the gradients at and beside Sn. In our tests it moved some heavy elements' by next to nothing, and Bi's in Bi₂Se₃ by over half.", "The remaining notes are on the crystal's structure and ground state.", "The gap in r²SCAN is typically 20 to 30% too narrow, by our tests."], "structure": {"cell": {"a": 7.274, "b": 7.395, "c": 7.465, "alpha": 112.85, "beta": 106.28, "gamma": 98.64}, "sites": [["Li", "1a", 0, 0, 0], ["Li", "1a", 0.009, 0.3432, 0.3088], ["Li", "1a", 0.3902, 0.1253, 0.4263], ["Li", "1a", 0.712, 0.2567, 0.8611], ["Sn", "1a", 0.8043, 0.8052, 0.4584], ["P", "1a", 0.0862, 0.3006, 0.7434], ["P", "1a", 0.0884, 0.6388, 0.0997], ["P", "1a", 0.354, 0.4008, 0.1535], ["P", "1a", 0.342, 0.8614, 0.6794], ["P", "1a", 0.6118, 0.9839, 0.0948], ["P", "1a", 0.6128, 0.6287, 0.7547], ["O", "1a", 0.0668, 0.5268, 0.8568], ["O", "1a", 0.1005, 0.2646, 0.5397], ["O", "1a", 0.1114, 0.8595, 0.1622], ["O", "1a", 0.1191, 0.7919, 0.5837], ["O", "1a", 0.2158, 0.2609, 0.1917], ["O", "1a", 0.298, 0.3188, 0.9044], ["O", "1a", 0.302, 0.6165, 0.2129], ["O", "1a", 0.401, 0.9573, 0.928], ["O", "1a", 0.4078, 0.6534, 0.6281], ["O", "1a", 0.4621, 1.0031, 0.63], ["O", "1a", 0.5727, 0.4474, 0.2577], ["O", "1a", 0.587, 0.0323, 0.2957], ["O", "1a", 0.5907, 0.4102, 0.6983], ["O", "1a", 0.6258, 0.7496, 0.992], ["O", "1a", 0.7793, 0.1152, 0.0798], ["O", "1a", 0.7831, 0.7526, 0.732], ["O", "1a", 0.927, 0.1485, 0.7499], ["O", "1a", 0.9293, 0.5118, 0.1281]], "relaxed_in": "r²SCAN", "starting_structure": "a calculated one from the Materials Project"}, "values": {"sites": {"Sn": {"isomer_shift_mm_per_s": 4.26, "quadrupole_splitting_mm_per_s": 0.87, "Vzz_1e21_V_per_m2": -9.81, "asymmetry": 0.67, "Vzz_axis": "at 55° to its shortest bond (to O)"}}}, "ground_state": {"method": "r²SCAN", "program": "dft", "energy_above_hull_meV_per_atom": 34, "magnetic_order": "none"}, "notes_on_the_results": {"notes": ["By Löwdin's projections, Sn's valence shell holds 1.87 s and 1.03 p electrons, of which the p orbital along the axis of Vzz holds 0.41 electrons, and the two across it 0.31 each on average. These counts move charge from anions to cations, so they compare only between sites with like neighbours, and to about 0.03 electron. In our tests an imbalance of under 0.2 electron followed the gradient poorly. In a few test crystals an s electron was worth about +3.6 mm/s of shift, and a p electron −0.4."]}, "run_times": {"this_property": ["r²SCAN single point with electric field gradients (29 atoms, 5×5×5 k-mesh): 33 s on 16 vCPUs (Intel Xeon).", "r²SCAN single point (29 atoms, 5×5×5 k-mesh): 18 s on 16 vCPUs (AMD EPYC).", "Together these used 14 vCPU-minutes."]}}